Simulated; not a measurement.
{"formula": "CaAg2Ge", "space_group": "Cm", "property": "relaxed structure and formation energy", "method": {"name": "r²SCAN", "program": "dft", "known_error": "On alloys and other crystals with few anions or none in our tests, it missed measured formation enthalpies by 0.05 eV per atom and volumes by 1.5% on average. Its competing phases and elements may have used any of our builds. Put on one zero, their energies agreed within 0.13 meV per atom in nine of ten, but about one magnetic run in fifty ended in another state."}, "notes": ["A learned potential took the relaxation's first steps, and DFT finished it. No distortion of lower symmetry was looked for, except any that an order of spins or orbitals brings, so the crystal may be unstable against one.", "The hull is built from a list of measured and predicted phases of these elements, in the same method. Most of those were relaxed by a learned potential and then loosely by DFT, which in a few left the potential's cell as it was.", "In our tests the cohesive energies of 22 transition metals missed by 0.4 eV per atom on average, and a compound carries its elements' errors in proportion.", "The states at the Fermi level are averaged over about 0.1 eV.", "A label such as Ca1 counts that element's sites, in the structure's order.", "The formation energy is relative to fcc Ca, fcc Ag and diamond Ge.", "Our list of phases has no other structure of this formula, so none was compared."], "structure": {"cell": {"a": 10.362, "b": 4.486, "c": 7.177, "beta": 92.03}, "sites": [["Ca", "2a", 0, 0, 0], ["Ca", "2a", 0.1591, 0, 0.5217], ["Ag", "2a", 0.2863, 0, 0.983], ["Ag", "2a", 0.443, 0, 0.2997], ["Ag", "2a", 0.4675, 0, 0.6838], ["Ag", "2a", 0.7233, 0, 0.2219], ["Ge", "2a", 0.6996, 0, 0.8333], ["Ge", "2a", 0.8611, 0, 0.556]], "relaxed_in": "r²SCAN", "before_relaxation": {"source": "a calculated one from the Alexandria database", "space_group": "Cm", "cell": {"a": 10.423, "b": 4.51, "c": 7.281, "beta": 91.75}, "sites": [["Ca", "2a", 0, 0, 0], ["Ca", "2a", 0.1591, 0, 0.5156], ["Ag", "2a", 0.2867, 0, 0.9775], ["Ag", "2a", 0.4409, 0, 0.2981], ["Ag", "2a", 0.4673, 0, 0.6822], ["Ag", "2a", 0.7211, 0, 0.2159], ["Ge", "2a", 0.7007, 0, 0.8264], ["Ge", "2a", 0.8621, 0, 0.5453]]}}, "values": {"formation_energy_eV_per_atom": -0.305, "energy_above_hull_meV_per_atom": 94, "cohesive_energy_eV_per_atom": 3.23, "band_gap_eV": 0.0, "states_at_fermi_level_per_eV_per_atom": 0.34, "unenhanced_sommerfeld_coefficient_mJ_per_K2_per_mol_of_atoms": 0.8, "density_g_per_cm3": 6.54, "volume_Å3_per_atom": 20.84, "magnetic_order": "none", "dimensions_of_bonding": 3, "is_polar": true, "nearest_neighbours_Å": {"Ag–Ge": 2.6, "Ge–Ge": 2.65, "Ag–Ag": 2.75, "Ca–Ag": 2.97, "Ca–Ge": 3.07}, "neighbours": {"Ca1": "10 Ag at 2.97 to 3.56 Å and 4 Ge (1 at 3.29, 2 at 3.30 and 1 at 3.45 Å)", "Ca2": "5 Ge (2 at 3.07, 1 at 3.11 and 2 at 3.18 Å) and 9 Ag at 3.19 to 3.52 Å", "Ag1": "2 Ge at 2.63 Å, 4 Ag (1 at 2.75, 1 at 2.90 and 2 at 2.91 Å) and 4 Ca (1 at 2.97, 2 at 3.15 and 1 at 3.52 Å)", "Ag2": "5 Ag at 2.75 to 3.23 Å, 2 Ge at 3.04 Å and 5 Ca (2 at 3.18, 1 at 3.39 and 2 at 3.51 Å) [distorted cuboctahedron]", "Ag3": "3 Ge (1 at 2.60 and 2 at 2.65 Å), 2 Ag at 2.76 and 2.90 Å and 5 Ca (2 at 3.20, 2 at 3.24 and 1 at 3.36 Å)", "Ag4": "2 Ge at 2.75 and 2.79 Å, 5 Ag (2 at 2.91, 1 at 2.98 and 2 at 3.23 Å) and 5 Ca (2 at 3.19, 1 at 3.33 and 2 at 3.56 Å)", "Ge1": "4 Ag (1 at 2.60, 2 at 2.63 and 1 at 2.79 Å), 1 Ge at 2.65 Å and 5 Ca (2 at 3.18, 1 at 3.29 and 2 at 3.30 Å)", "Ge2": "1 Ge at 2.65 Å, 5 Ag (2 at 2.65, 1 at 2.75 and 2 at 3.04 Å) and 4 Ca (2 at 3.07, 1 at 3.11 and 1 at 3.45 Å)"}, "shortest_distances_of_other_pairs_Å": {"Ca–Ca": 3.86}, "lowest_mixture_of_other_formulas": [{"formula": "CaAgGe", "space_group": "Pnma", "share_of_atoms": 0.75, "formation_energy_eV_per_atom": -0.531, "structure_is_from": "the Materials Project"}, {"formula": "Ag", "share_of_atoms": 0.25}], "energy_above_that_mixture_meV_per_atom": 94}, "notes_on_the_results": {"notes": ["No lower state came from starting with parallel spins."]}, "run_times": {"relaxation_and_ground_state": ["The learned potential PET-MAD, first guess at the structure, which DFT may not use (8 atoms): 10 s on 4 vCPUs (AMD EPYC).", "r²SCAN single point, 4 runs (8 atoms): from 23 s (200 k-points, light settings) to 49 s (200 k-points, spin-polarised, light settings) on 4 vCPUs (Intel Xeon), summing to 2.5 min.", "r²SCAN single point (8 atoms, 576 k-points): 24 s on 16 vCPUs (Intel Xeon).", "r²SCAN relaxation (8 atoms, 240 k-points, 5 steps): 24 s on 16 vCPUs (Intel Xeon).", "r²SCAN single point with band energies (8 atoms, 288 k-points, bands at 396 k-points): 40 s on 16 vCPUs (Intel Xeon).", "Together these used 34 vCPU-minutes."]}}